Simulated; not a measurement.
{"formula": "BaAg2SnSb2", "space_group": "P-3m1", "property": "electric field gradients and quadrupole couplings", "method": {"name": "r²SCAN+rVV10", "program": "dft", "known_error": "In our tests on 74 crystals, 83 quadrupole couplings of various elements lay typically 10% from the measured ones, and within 25% four times in five, though small ones can be far off."}, "notes": ["The gradients are for atoms at rest. Vzz is the tensor's principal value of largest size. A coupling is the size of eQVzz/h, for the isotope's tabulated quadrupole moment Q (Stone, IAEA, INDC(NDS)-0833, 2021).", "Spin–orbit coupling is left out, which can move the gradients at and beside Sn and Sb. In our tests it moved some heavy elements' by next to nothing, and Bi's in Bi₂Se₃ by over half."], "caution": "Some of these results are doubtful; see the notes after them.", "values": {"sites": {"Ba": {"Vzz_1e21_V_per_m2": 1.5, "asymmetry": 0.0, "isotope": "137Ba", "quadrupole_coupling_size_MHz": 8.54, "highest_NQR_line_MHz": 4.27}, "Ag": {"Vzz_1e21_V_per_m2": 8.14, "asymmetry": 0.0}, "Sn": {"Vzz_1e21_V_per_m2": -3.04, "asymmetry": 0.0}, "Sb": {"Vzz_1e21_V_per_m2": -6.37, "asymmetry": 0.0, "Vzz_axis": "along c", "isotope": "121Sb", "quadrupole_coupling_size_MHz": 83.7, "highest_NQR_line_MHz": 25.1}}}, "structure": {"cell": {"a": 4.854, "c": 8.106}, "sites": [["Ba", "1a", 0, 0, 0], ["Ag", "2d", "1/3", "2/3", 0.3188], ["Sn", "1b", 0, 0, 0.5], ["Sb", "2d", "1/3", "2/3", 0.7364]], "relaxed_in": "r²SCAN+rVV10", "starting_structure": "a calculated one from the Open Quantum Materials Database"}, "ground_state": {"method": "r²SCAN+rVV10", "program": "dft", "energy_above_hull_meV_per_atom": 95, "magnetic_order": "none"}, "notes_on_the_results": {"notes": ["By Löwdin's projections, Sb's p orbital along the axis of Vzz holds 1.31 electrons, and the two across it 1.25 each on average. These counts move charge from anions to cations, so they compare only between sites with like neighbours, and to about 0.03 electron. In our tests an imbalance of under 0.2 electron followed the gradient poorly.", "At Ba, Ag and Sn, a coarser mesh of k-points may change the gradient by up to a quarter, or by 0.04 × 10²¹ V/m² where it is small.", "The remaining notes are on the crystal's structure and ground state.", "The crystal's relaxation began in space group P3m1 with 6 atoms in the primitive cell, and ended within 0.03 Å of the higher symmetry of space group P-3m1."]}, "run_times": {"this_property": ["r²SCAN+rVV10 single point with electric field gradients, 2 runs (6 atoms): 9 s (1,352 k-points) and 30 s (2,890 k-points) on 16 vCPUs.", "r²SCAN+rVV10 single point (6 atoms, 600 k-points): 43 s on 4 vCPUs (Intel Xeon).", "Together these used 13 vCPU-minutes."]}}